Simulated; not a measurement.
{"formula": "SrIrPdSn2", "space_group": "P4/nmm", "property": "orbital make-up of the electronic states", "method": {"name": "r²SCAN, with Löwdin's projections of the states", "program": "our DFT code", "known_error": "In our tests on 61 crystals, our DFT code and VASP agreed within 0.05 eV on a centre and 1 point on a share nine times in ten, but another choice of orbitals often changes a share by 10 to 60% of itself, and typically moves a centre by 0.1 eV, or by 0.3 for an early metal's d and 0.7 for a metal's p."}, "notes": ["Our DFT code projects the states on free atoms' orbitals, made orthogonal by Löwdin's method, and our own script averages over energy, so counts and shares are approximate.", "A shell's centre is the mean energy of the middle 80% of its filled states, over all its element's atoms, and its marks are the means around their 10% and 90% points. Its count includes its share of the bonds, so a formally empty shell has one too.", "Energies are from the Fermi level, and states are counted down to −12 eV, or −17 for Sn 5s and Sn 5p. A shell may have gaps between its marks, so its centre is a mean and needn't be a level. Weight in a distant band can pull a mark far out, and the centre too.", "Densities of states are of both spins, and are converged to about 5%, except beside narrow peaks and in dips. Those at the Fermi level are averaged over about 0.1 eV, so beside a steep edge they take in its tail.", "The rest of the states lies in shells that aren't named, such as most elements' outer s, or in no orbital, as between the atoms. Most metals' empty p shells aren't projected on, so their neighbours' counts and shares take in part of that weight.", "The empty d shell of Sr is projected on for the shares, and not for the counts.", "The d shell of Sr is wide enough to take in part of the neighbours' states, so its weight at the Fermi level can be too high.", "These states are calculated without spin–orbit coupling, which would split Ir 5d and Sn 5p."], "structure": {"origin_choice": 2, "cell": {"a": 4.713, "c": 10.296}, "sites": [["Sr", "2c", 0.25, 0.25, 0.2457], ["Ir", "2c", 0.25, 0.25, 0.6258], ["Pd", "2a", 0.75, 0.25, 0], ["Sn", "2b", 0.75, 0.25, 0.5], ["Sn", "2c", 0.25, 0.25, 0.8774]], "relaxed_in": "r²SCAN", "starting_structure": "a calculated one from the Open Quantum Materials Database"}, "values": {"filled_shells": {"Ir 5d": {"electrons_per_atom": 8.3, "centre_eV": -2.43, "lower_mark_eV": -4.2, "upper_mark_eV": -1.1}, "Pd 4d": {"electrons_per_atom": 9.4, "centre_eV": -3.21, "lower_mark_eV": -4.4, "upper_mark_eV": -2.0}, "Sn 5s": {"electrons_per_atom": 1.5, "centre_eV": -7.76, "lower_mark_eV": -9.4, "upper_mark_eV": -2.8}, "Sn 5p": {"electrons_per_atom": 2.8, "centre_eV": -3.08, "lower_mark_eV": -5.5, "upper_mark_eV": -0.5}}, "states_at_the_fermi_level_per_eV_per_atom": 0.51, "mean_states_per_eV_per_atom_in_ranges_from_the_fermi_level": {"−1.5 to 0 eV": 0.51, "−0.3 to 0 eV": 0.52, "0 to 0.3 eV": 0.51, "0 to 1.5 eV": 0.42}, "shares_at_the_fermi_level_percent": {"Sn 5p": 38, "Ir 5d": 21, "Sr 4d": 18, "Pd 4d": 10, "Sn 5s": 5, "the rest": 8}, "states_at_the_fermi_level_per_eV_per_atom_of_its_element": {"Sr 4d": 0.46, "Ir 5d": 0.55, "Pd 4d": 0.25, "Sn 5s": 0.061, "Sn 5p": 0.48}}, "ground_state": {"method": "r²SCAN", "program": "our DFT code", "energy_above_hull_meV_per_atom": 0, "magnetic_order": "none"}, "notes_on_the_results": {"notes": ["Within 1.5 eV of the Fermi level the density of states, per eV and atom and averaged over about 0.1 eV, is highest (0.63) at −0.90 eV. Within 1.5 eV of the Fermi level it is lowest (0.30) at −1.35 eV."]}, "run_times": {"this_property": ["Our DFT code, r²SCAN single point with density of states, 2 runs (10 atoms, 256 k-points, 1,372-point k-mesh for the density of states): 24 to 25 s each on 16 vCPUs (AMD EPYC).", "Of these, the runs added for the analysis of the shells (methods run: r²SCAN) used 6.4 vCPU-minutes.", "Of these, the runs added for the analysis of the Fermi level (methods run: r²SCAN) used 6.7 vCPU-minutes.", "A calculation may also rest on runs that weren't added for it."]}}